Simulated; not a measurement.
{"formula": "Ba2Y2O5", "space_group": "C2/m", "property": "point defect", "of": {"defect": "interstitial H"}, "method": {"name": "HSE06 supercell at one k-point, with the atoms held where r²SCAN left them after a search in PBEsol, and corrected for its size", "program": "VASP 6.6.1, with our DFT code for the band gap and the permittivities, and pydefect 0.10.1 for the correction", "known_error": "Hydrogen's levels were 0.09 eV from measured ones on average in eight semiconductors, though in wide gaps it came out deep where a shallow state is also seen."}, "notes": ["Charges from +1 to −1 were calculated, in a supercell of 72 atoms whose images lie 11.1 Å apart. There, at one mean-value k-point, away from Γ, VASP relaxed eleven defect structures with PBEsol, and then, with r²SCAN, the best at each charge that the defect held. A relaxation stops, often at its first step in the second functional, once it is predicted to gain under 4 meV more in the first or 8 meV in the second, and that gain is counted. One that runs out of steps may have up to 50 meV left. The size correction (after Kumagai and Oba) uses a static permittivity of 13.9 to 19.9 by axis.", "Only its likeliest places were calculated, so a lower one may have been missed. Only the nearest neighbours are listed, so longer bonds may be left out.", "The remaining notes are on the crystal's structure and ground state.", "The gap in r²SCAN is typically 20 to 30% too narrow, by our tests."], "caution": "Some of these results are doubtful; see the notes after them.", "structure": {"cell": {"a": 12.346, "b": 4.299, "c": 7.082, "beta": 123.71}, "sites": [["Ba", "4i", 0.3702, 0, 0.0214], ["Y", "4i", 0.1125, 0, 0.4132], ["O", "2a", 0, 0, 0], ["O", "4i", 0.1133, 0, 0.7265], ["O", "4i", 0.3442, 0, 0.6188]], "relaxed_in": "r²SCAN", "starting_structure": "a calculated one from the Alexandria database"}, "values": {"host_band_gap_eV": 4.35, "stable_charges": [1, -1], "transition_levels": [{"charges": "+1/-1", "above_valence_band_eV": 3.09, "below_conduction_band_eV": 1.26}]}, "ground_state": {"method": "r²SCAN", "program": "our DFT code", "energy_above_hull_meV_per_atom": 56, "magnetic_order": "none"}, "notes_on_the_results": {"notes": ["VASP then ran HSE06 on three of the defect's structures and on the perfect cell, with the atoms held. Those are the states that were stable in r²SCAN or might become so, and the hybrid hasn't tested any other charge. The valence-band top is the perfect cell's highest level, moved by r²SCAN's step from its k-point to the true top, and the gap of 4.3 eV is HSE06's by our DFT code.", "As the Fermi level rises through the gap, the defect's charge goes from +1 to −1. (+1/−1) lies 3.09 eV above the valence-band top and 1.26 eV below the conduction-band bottom. It takes more than one electron at once (negative U), and there the charge 0 lies 1.23 eV higher by a hydrogen-like estimate.", "Counting from the valence-band top, the study from r²SCAN's energies, in the same gap, has (+1/−1) at 3.00 eV.", "At a charge of +1, it has 1 O at 1.00 Å. At a charge of −1, it has 1 Y at 2.47 Å, 7 O at 2.54 to 2.98 Å and 3 Ba at 2.55 to 2.59 Å.", "HSE06 often makes so wide a gap too narrow, by a few tenths of an eV or, in the widest, by over 2 eV, so levels may lie further from one edge or both than is given, and one just inside the true gap may be missed.", "The remaining notes are on the crystal's structure and ground state.", "Another structure of this formula, one built by analogy in space group Pbam, lies 5 meV per atom below the crystal."]}, "run_times": {"this_property": ["Our DFT code, r²SCAN single point (9 atoms, 72 k-points): 7 s on 4 vCPUs (Intel Xeon Platinum 8488C).", "Our DFT code, HSE06 single point with band energies (9 atoms, 36 k-points, bands at 3 k-points): 29 s on 16 vCPUs (AMD EPYC).", "Our DFT code, r²SCAN single point with band energies (9 atoms, 135 k-points, bands at 4 k-points): 6 s on 4 vCPUs (AMD EPYC 9R45).", "Our DFT code, r²SCAN DFPT Γ-point phonons, permittivity and Born charges with their ground state (9 atoms, 72 k-points, further k-points of its own for the field's response): 19 s on 16 vCPUs (AMD EPYC).", "pydefect, finite-size charge corrections, 14 runs: 2 to 3 s each on 4 vCPUs, summing to 30 s.", "Its runs, timed or not, include those on the perfect crystal, and the semilocal search for the defect's structures."]}}